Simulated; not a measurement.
{"formula": "WCoP2", "space_group": "P6_3/mmc", "property": "phonon-limited electrical resistivity", "method": {"name": "Harmonic phonons and their coupling to the electrons by linear response in PBEsol, with spin–orbit coupling, and then the Boltzmann equation, whose result our own script scales to the converged plasma energy", "program": "dft", "known_error": "In our tests on 16 heavy metals it gave 0.6 to 1.3 times the measured resistivities, and typically 0.85 times."}, "notes": ["The mesh of phonons stands for a supercell 11 Å wide. The electrons' smearing of 0.4 eV, with which the phonons were calculated, can hide a weak charge-density wave. For the sums over the Fermi surface, the phonons and their coupling were interpolated onto a much denser mesh.", "The resistivity that is given without an axis is the inverse of the conductivity's mean over directions, the mean free path is a mean too, and the plasma energy a root mean square.", "In our tests on 19 superconductors, which were without spin–orbit coupling, λ in PBEsol missed the value inferred from experiment by a factor of 1.4 on average.", "It's in PBEsol since we don't run r²SCAN's linear response with spin–orbit coupling."], "caution": "Some of these results are doubtful; see the notes after them.", "structure": {"cell": {"a": 3.29, "c": 11.154}, "sites": [["W", "2b", 0, 0, 0.25], ["Co", "2a", 0, 0, 0], ["P", "4f", "1/3", "2/3", 0.1086]], "relaxed_in": "r²SCAN", "starting_structure": "a calculated one from the Open Quantum Materials Database"}, "values": {"resistivity_300K_microohm_cm": 27, "resistivity_by_axis_300K_microohm_cm": {"a": 30, "c": 21}, "resistivity_rise_300K_percent_per_K": 0.39, "resistivity_77K_microohm_cm": 3.5, "resistivity_of_8nm_wire_along_best_of_three_axes_300K_microohm_cm": 30, "current_weighted_mean_free_path_300K_nm": 5.0, "drude_lifetime_300K_fs": 9.5, "electronic_thermal_conductivity_by_wiedemann_franz_300K_W_per_m_K": 28, "plasma_energy_eV": 4.4, "plasma_energy_by_axis_eV": {"a": 4.1, "c": 4.9}, "root_mean_square_fermi_speed_1e6_m_per_s": 0.45, "states_of_both_spins_at_fermi_level_per_eV_per_atom": 0.48, "electron_phonon_coupling_lambda": 0.45, "transport_electron_phonon_coupling": 0.48, "phonon_energy_below_which_half_of_the_transport_coupling_lies_meV": 17, "phonon_energy_below_which_half_of_the_resistivity_at_77K_lies_meV": 14}, "ground_state": {"method": "r²SCAN", "program": "dft", "energy_above_hull_meV_per_atom": 0, "magnetic_order": "none"}, "notes_on_the_results": {"notes": ["The values aren't for the structure given, but for the one to which it relaxes again in PBEsol without spin–orbit coupling, where its volume is 1.6% smaller.", "In μΩ cm, the resistivity is 1207 times the transport coupling, λ_tr, over the square of the plasma energy in eV, times 0.92 for how fully 300 K excites the phonons, and times 0.96 for the rest: the current favours the states that scatter least, and the bands change within kT of the Fermi level. The rise with temperature and the value at 77 K are by Ziman's formula, which at 77 K lay 10 to 80% above the full Boltzmann equation in our tests.", "The wire is a square one along c, the best of three directions at right angles, whose walls scatter every electron diffusely. Wires in other directions may differ: in our two tests on cubic metals, they gave up to 7% more in NiAl, and about twice as much in ReO₃.", "The mean free path isn't scaled to the converged plasma energy, and its convergence with the mesh for the Fermi surface wasn't checked. With an eighth of the points on the mesh for the Fermi surface, the resistivity comes out 3% lower, and changes by up to 5% along single directions, and the wire's differs by 4%. The full mesh's density of states is within 3% of the converged one. The phonons' own mesh wasn't refined. At q = (0, 0, 0.5) and q = (0.5, 0, 0.5) in the reciprocal axes of the cell that is given, where a distortion would double the primitive cell, the phonons are merely interpolated, so an instability there could be missed."]}, "run_times": {"this_property": ["PBEsol single point, 2 runs (8 atoms): 3 s (98 k-points) and 15 s (1,125 k-points) on 4 vCPUs.", "PBEsol relaxation (8 atoms, 484 k-points, 5 steps): 5 s on 4 vCPUs (AMD EPYC).", "PBEsol+SOC DFPT electron–phonon coupling with its ground state, Boltzmann resistivity and Eliashberg equations (8 atoms, 432 k-points, 16-point q-mesh, 8,192-point fine k- and q-mesh): 67 min on 60 vCPUs (Intel Xeon).", "Together these used 67 vCPU-hours."]}}